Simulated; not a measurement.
{"defect": "B in place of Si", "passivant": "H", "place": "8.0 Å into the Si from interface 1, Si(001) under SiO₂", "stack": "SiO₂ on Si(001) (model 2)", "series": ["H beside B on the Si site of Si in a stack of SiO₂ on Si(001) (model 2), by its depth at interface 1, Si(001) under SiO₂"], "model": "The clean cell has 257 atoms and is 12.2 × 12.2 Å in the plane. It repeats 18 Å of Si and 12 Å of amorphous SiO₂, with no vacuum. In the plane the Si has r²SCAN's lattice constant (a = 5.444 Å). The film is one small, fully bonded network of about 2.2 g/cm³, which stands in for the glass. The channel's atoms with one, two and three bonds to O number 5, 4 and 3 at interface 1, and 3, 4 and 5 at interface 2. The cell is one of 48 networks that were annealed by switching bonds under a model of springs, with six H atoms on chosen sorts of site. The learned potential PET-MAD relaxed the lowest, and r²SCAN chose among eight for a low energy, a clean gap, a small field in the channel and a usual density. The cell was aged until 47 anneals and pushes with PET-MAD proposed nothing that r²SCAN put 0.01 eV lower. r²SCAN then relaxed its atoms and its period. A real interface has many local structures, and this is only one.", "method": "Plane-wave PAW DFT in our DFT code, with waves that fade out about a cutoff of 510 eV and end at 561, the one k-point (¼, ¼, ¼) and 0.01 eV of Gaussian smearing. The meta-GGA r²SCAN and the screened hybrid HSE06 each relaxed all the atoms, at a fixed lattice. The learned potential PET-MAD, which knows no charge, relaxed 46 starts of the bare defect and 74 with the passivant, and proposed their forms. Rough neutral single points, and then the relaxed states' orbitals, suggested which charges could be stable with the Fermi level between about -0.2 and 1.4 eV on HSE06's scale below. No charge past ±4 was tried, nor past ±2 in a cell that differs from the clean one only by an O atom or an added H. r²SCAN relaxed the likeliest forms, and any that were built by rule, with the charge +1, 0 or −1 when bare and 0, −1 or −2 with the passivant. In each charge that the bare defect or the passivated one held, it also relaxed any new form among the lowest two that another learned potential found from those forms and 32 or more distortions. For the bare and the passivated defect that search had two rounds, whose starts and forms are counted together, repeats included. The second had more and other distortions, and handed up to twice as many forms to r²SCAN. HSE06 relaxed the lowest of them, and further starts. Each charge's lowest state was then solved again with a free spin and a search for lower electronic states. A charge counts only if it stays at the defect, and its periodic images are removed by this study's own solution of Komsa and Pasquarello's model for layered dielectrics. The single points are only of the charges that HSE06 holds. So small a cell can't show a shallow level. A layer's band edges are calculated apart, in the same functional on a k-mesh, and lined up by the potential at its inner atoms. They are the bulk material's, and lack a thin layer's confinement, though a monolayer's are those of the lone sheet. A crystal's have r²SCAN's shift from spin–orbit coupling, which nothing else has, and a glass's lie in the tails of its bands. No energy has vibrations or temperature.", "known_errors": "Against 10 measured activation energies of H₂'s reaction with dangling bonds and of the H's loss, with zero-point terms, HSE06 was 0.35 eV off on average (16% of their size). That missed our marks, but beat predicting no change between like cases. The others' mean misses were: HISS 0.36 eV (17%), r²SCAN 0.39 eV (18%). At the Si and Ge of a channel, its barriers counted from H₂ in the gas were on average 0.33 eV too low (21%), and its energies to free an H atom 0.48 eV too high (18%). Some of the measured barriers count from H₂ dissolved in the oxide, which could move that first error by 0.1 eV (6%) either way. Those are all in Si, SiGe, SiC or SiO₂, and no other material's, passivant's or step's energy was checked. r²SCAN's anharmonic X–H stretches were on average 2.6% from 12 measured ones, some of them on free surfaces. That failed our check, as it did no better between like cases than predicting no change. Against 10 measured levels of dangling bonds at Si and SiC under SiO₂, HSE06 was 0.58 eV off on average (28% of the gap). That failed our check, as it did no better between like cases than predicting no change. On Si its +1/0 levels were on average 0.31 eV too low (28%), and its 0/−1 levels 0.13 eV too high (12%). On SiC those of a C adatom over a second-layer C, which may not be the measured centre, were 2.01 eV too high (62%). Against 46 measured levels of main-group defects in bulk crystals, placed in the middle of such stacks' channels, HSE06 gave a value for 43, and was 0.13 eV off on average (7% of the gap). That missed our marks, but beat predicting no change between like cases. Against 24 measured levels of transition metals placed likewise, HSE06 was 0.18 eV off on average (13% of the gap). That passed our check. Against 9 measured levels in insulators, which are less surely assigned, HSE06 gave a value for 7, and was 0.54 eV off on average (8% of the insulator's calculated gap), mostly too low. That missed our marks, but beat predicting no change between like cases. Against 36 measured valence offsets at insulators, HSE06 was 0.73 eV off on average (36% of their size), mostly too low. That missed our marks, but beat predicting no change between like cases. HSE06's isotropic hyperfine couplings were a median of 22% from 9 measured ones. That missed our marks, but beat predicting no change between like cases. This stack's HSE06 barrier for holes from Si into amorphous SiO₂, as a mean over its interfaces, is 0.73 eV (16%) under the median of 4 laboratories' measurements. This stack's HSE06 barrier for electrons from the valence edge of Si into amorphous SiO₂, as a mean over its interfaces, is 0.51 eV (12%) under the median of 2 laboratories' measurements. A 4×4 k-mesh moved r²SCAN's formation energies of seven defects by up to 0.03 eV (about 1%) in a stack on Si that is 12 Å wide, and a Si vacancy's by 0.18 eV (about 5%) in one of 11 Å. The search for forms had one round unless the method says two, and it can miss a lower one, above all in a glass. After one round, a harder search put some charge over 0.1 eV lower in r²SCAN in 18 of 70 random defects, by 0.55 eV on average (19% of those formation energies) and up to 1.3. After two, a third round did so in 8 of 50 others, by 0.47 eV on average (23% of those formation energies) and up to 1.0. A state with fewer than two unpaired electrons had our DFT code's light search for lower electronic states, and its standard one lowered none of 180 such states. In 139 defects, VASP's r²SCAN levels on the same structures differed by 0.02 eV on average (0.8% of the first layer's HSE06 gap). In 73 cases drawn at random, a wider search from another seed found a passivated form over 0.1 eV lower in r²SCAN for 21, by up to 3.44 eV (74% of its binding energy). In 69 cases, VASP's r²SCAN binding energy on the same structures differed by 0.03 eV on average (0.5%).", "notes": ["In HSE06's charge −2 the passivant isn't bonded to B258, as it is in the rest. A level between the two sorts moves the passivant, which may have a barrier.", "The lone interstitial: In HSE06's charge +1 it brings the new bonds Si45–H258 and Si54–H258. In HSE06's charge −1 it brings the new bond Si54–H258.", "Bare: Other charges were tried only in r²SCAN, which gave none that HSE06 took up. This cell can't show a shallow level.", "With the passivant: In charge −2 it lies 9.2 Å into the Si from interface 1, Si(001) under SiO₂.", "With the passivant: At a level outside the gap of Si, one of the two charges would in time give its carrier to those bands. It stays at the defect here, since this thin cell's gap is wider or its own atoms hold it.", "The interstitial H that some binding energies count from isn't at the named place in every charge. In HSE06 its charge −1 lies 8.9 Å into the Si."], "conventions": "Edges, levels and orbitals count from each functional's own valence edge of Si, where that layer comes nearest to the bare defect, though a lone interstitial inside that layer counts from the edge at its own place. A built-in field makes that edge vary with depth, which moves any energy that changes the charge. A binding energy is what it takes to remove the passivant, and a reaction energy is negative where passivation gives energy off. An energy at an edge or at mid-gap has the Fermi level there in Si, and each defect in its lowest held charge. Atoms keep their numbers in the clean stack, added ones follow those, and z runs across the layers. Each near atom is at its periodic image nearest the defect, so a bond may cross the cell's edge. An IAO charge is an atom's charge in our DFT code's intrinsic atomic orbitals.", "band_edges_eV": {"HSE06": {"Si": {"valence": 0.0, "conduction": 1.13}, "amorphous SiO₂": {"valence": -3.75, "conduction": 3.72}}, "HISS": {"Si": {"valence": 0.0, "conduction": 1.41}, "amorphous SiO₂": {"valence": -4.22, "conduction": 4.32}}, "TASK": {"Si": {"valence": 0.0, "conduction": 1.0}, "amorphous SiO₂": {"valence": -3.47, "conduction": 5.03}}, "r²SCAN": {"Si": {"valence": 0.0, "conduction": 0.76}, "amorphous SiO₂": {"valence": -3.15, "conduction": 3.21}}, "G₀W₀ from HSE06, in the bulk crystal, on HSE06's scale, with no like correction to the defect's levels": {"known_error": "G₀W₀'s edges aren't shown to be better than the hybrids'. It has no vertex terms or vibrations, its gap of Si is 1.41 eV, or 26% over the 1.12 measured at room temperature, and a start from r²SCAN made seven crystals' gaps 6 to 15% narrower.", "Si": {"valence": -0.55, "conduction": 0.86}}}, "binding_energy_eV": {"against a free H atom": {"with both in charge −1": {"HSE06": 0.92, "HISS": 0.89, "r²SCAN": 1.13}, "at the valence edge": {"HSE06": 2.28, "HISS": 2.57, "r²SCAN": 2.15}, "at mid-gap": {"HSE06": 1.72, "HISS": 1.86, "r²SCAN": 1.77}, "at the conduction edge": {"HSE06": 1.15, "HISS": 1.16, "r²SCAN": 1.39}}, "against interstitial H, as found at one place 7.0 Å into the Si": {"at the valence edge, where HSE06 gives that the charge +1": {"HSE06": 0.85, "r²SCAN": 0.84}, "at mid-gap, where HSE06 gives that the charge +1": {"HSE06": 0.85, "r²SCAN": 0.84}, "at the conduction edge, where HSE06 gives that the charge −1": {"HSE06": 0.13, "r²SCAN": 0.41}}}, "reaction_energy_at_mid-gap_eV": {"exchanging atoms with H₂ molecules": {"HSE06": 0.55, "HISS": 0.4, "r²SCAN": 0.57}}, "effect on the gap of Si": {"bare, it has the charge −1 across the gap, as a fixed charge or an ionised acceptor; with the passivant, it is neutral across the gap": ["HSE06", "HISS", "TASK", "r²SCAN"]}, "lowest_held_charges_as_the_Fermi_level_rises_through_that_gap": {"bare": {"HSE06": ["−1"], "HISS": ["−1"], "TASK": ["−1"], "r²SCAN": ["−1"]}, "passivated": {"HSE06": ["0"], "HISS": ["0"], "TASK": ["0"], "r²SCAN": ["0"]}}, "charge_transition_levels_eV": {"bare": "No deep level was found.", "passivated": {"0/−1, which are never the lowest together in HSE06": {"HSE06": 1.35, "HISS": 1.68, "TASK": 1.2, "r²SCAN": 1.02}, "0/−2": {"HSE06": 1.35, "HISS": 1.7, "TASK": 1.27, "r²SCAN": 1.12}, "−1/−2, which are never the lowest together in HSE06": {"HSE06": 1.35, "HISS": 1.72, "TASK": 1.35, "r²SCAN": 1.22}}}, "agreement_of_the_functionals": {"spread_of_the_binding_energy_at_mid-gap": "0.14 eV, or 8% of HSE06's binding energy", "all_give_the_reaction_with_the_elements_one_sign": true}, "bare_at_mid-gap_in_HSE06": [{"charge": "−1", "net_spin_moment_mu_B": 0, "atoms": [{"atom": "B258", "bonds_angstrom": {"Si62": 2.073, "Si81": 2.075, "Si64": 2.078, "Si85": 2.082}, "bond_angles_degrees": [108.5, 108.7, 108.7, 108.8, 110.9, 111.2], "iao_charge": -0.8}], "new_bonds_angstrom": {"Si62–B258": 2.07, "Si64–B258": 2.08, "Si81–B258": 2.08, "Si85–B258": 2.08}, "largest_move_of_a_host_atom_angstrom": {"within 5 Å": 0.29, "beyond": 0.07}, "included_correction_for_periodic_images_eV": 0.06}], "passivated_in_HSE06": [{"charge": "0", "net_spin_moment_mu_B": 0, "atoms": [{"atom": "B258", "bonds_angstrom": {"H259": 1.337, "Si81": 2.062, "Si62": 2.063, "Si64": 2.067}, "bond_angles_degrees": [100.3, 103.8, 104.2, 114.3, 114.6, 116.8], "iao_charge": -0.6}, {"atom": "H259", "bonds_angstrom": {"B258": 1.337, "Si85": 1.612}, "bond_angles_degrees": [172.7], "iao_charge": -0.03}], "new_bonds_angstrom": {"Si62–B258": 2.06, "Si64–B258": 2.07, "Si81–B258": 2.06, "Si85–H259": 1.61, "B258–H259": 1.34}, "largest_move_of_a_host_atom_angstrom": {"within 5 Å": 0.27, "beyond": 0.06}, "included_correction_for_periodic_images_eV": 0.0, "near_atoms_angstrom": {"H259": [0.49, 0.16, 0.42], "B258": [-0.49, -0.16, -0.42], "Si85": [1.79, 0.61, 1.27], "Si81": [-1.97, -0.67, 0.92], "Si64": [0.27, -1.76, -1.49], "Si62": [-0.85, 1.58, -1.48], "Si94": [1.0, 2.44, 2.48], "Si95": [2.25, -1.33, 2.51], "Si75": [3.46, 1.18, -0.25], "Si93": [-1.43, -2.46, 2.37], "Si91": [-2.7, 1.08, 2.36], "Si54": [0.94, 2.27, -2.89], "Si73": [0.94, -3.67, -0.22], "Si71": [-1.45, 3.51, -0.2], "Si55": [2.12, -1.28, -2.93], "Si51": [-2.72, 1.12, -2.85], "Si53": [-1.45, -2.54, -2.9], "Si79": [-3.9, -1.36, -0.24], "Si102": [-0.89, 1.78, 3.66]}}, {"charge": "−1", "net_spin_moment_mu_B": 1, "atoms": [{"atom": "B258", "bonds_angstrom": {"H259": 1.284, "Si64": 2.045, "Si81": 2.049, "Si85": 2.051}, "bond_angles_degrees": [102.6, 103.1, 104.0, 114.0, 114.5, 116.2], "iao_charge": -0.72}, {"atom": "H259", "bonds_angstrom": {"B258": 1.284, "Si62": 1.771}, "bond_angles_degrees": [175.4], "iao_charge": 0.0}], "new_bonds_angstrom": {"Si62–H259": 1.77, "Si64–B258": 2.05, "Si81–B258": 2.05, "Si85–B258": 2.05, "B258–H259": 1.28}, "largest_move_of_a_host_atom_angstrom": {"within 5 Å": 0.36, "beyond": 0.07}, "hirshfeld_spins": {"Si62": 0.24, "B258": 0.09}, "hyperfine_couplings_MHz": [{"atom": "Si62", "isotope": "Si-29", "isotropic": -115.5, "principal_values": [-186.9, -80.0, -79.7]}, {"atom": "B258", "isotope": "B-11", "isotropic": 73.3, "principal_values": [65.7, 65.8, 88.6]}, {"atom": "Si50", "isotope": "Si-29", "isotropic": -40.4, "principal_values": [-43.1, -40.6, -37.7]}, {"atom": "H259", "isotope": "H-1", "isotropic": -11.7, "principal_values": [-25.5, -25.3, 15.7]}], "localised_orbitals": [{"eV": 1.23, "spin": "up", "filling": 1.0, "share_on_the_near_atoms": 0.53, "largest_shares": {"Si62": 0.21, "B258": 0.07, "H259": 0.07}}], "included_correction_for_periodic_images_eV": 0.05}, {"charge": "−2", "net_spin_moment_mu_B": 0, "atoms": [{"atom": "B258", "bonds_angstrom": {"Si81": 2.053, "Si85": 2.056, "Si62": 2.066, "Si64": 2.072}, "bond_angles_degrees": [98.6, 110.4, 110.4, 111.4, 112.2, 113.0], "iao_charge": -0.83}, {"atom": "H259", "bonds_angstrom": {"Si64": 1.694}, "iao_charge": -0.23}], "new_bonds_angstrom": {"Si62–B258": 2.07, "Si64–B258": 2.07, "Si64–H259": 1.69, "Si81–B258": 2.05, "Si85–B258": 2.06}, "largest_move_of_a_host_atom_angstrom": {"within 5 Å": 0.52, "beyond": 0.09}, "localised_orbitals": [{"eV": 0.64, "spin": "both", "filling": 1.0, "share_on_the_near_atoms": 0.6, "largest_shares": {"Si73": 0.18, "H259": 0.14, "Si64": 0.07, "Si53": 0.04}}], "included_correction_for_periodic_images_eV": 0.24}], "hydrogen's_vibrations_in_r²SCAN": {"charge": "0", "harmonic_modes_of_its_H_with_all_other_atoms_held_per_cm": [399, 404, 1964], "their_zero_point_energy_eV": {"H": 0.172, "D": 0.121}}, "higher_forms_with_the_passivant": {"charge 0": {"HSE06": [{"eV_higher": 0.03, "net_spin_moment_mu_B": 0, "new_bonds_angstrom": {"Si62–H259": 1.61, "Si64–B258": 2.07, "Si81–B258": 2.06, "Si85–B258": 2.07, "B258–H259": 1.33}}], "r²SCAN": [{"eV_higher": 0.03, "net_spin_moment_mu_B": 0, "new_bonds_angstrom": {"Si62–H259": 1.61, "Si64–B258": 2.07, "Si81–B258": 2.07, "Si85–B258": 2.07, "B258–H259": 1.33}}, {"eV_higher": 0.27, "net_spin_moment_mu_B": 0, "new_bonds_angstrom": {"Si54–H259": 1.58, "Si62–B258": 2.02, "Si62–H259": 1.64, "Si64–B258": 2.08, "Si81–B258": 2.1, "Si85–B258": 2.09}, "broken_bonds_angstrom": {"Si54–Si62": 3.19}}]}, "charge −1": {"r²SCAN": [{"eV_higher": 0.62, "net_spin_moment_mu_B": 1, "new_bonds_angstrom": {"Si55–H259": 1.74, "Si62–B258": 2.08, "Si64–B258": 2.08, "Si64–H259": 1.78, "Si81–B258": 2.08, "Si85–B258": 2.08}}, {"eV_higher": 0.67, "net_spin_moment_mu_B": 1, "new_bonds_angstrom": {"Si54–H259": 1.61, "Si62–B258": 2.07, "Si64–B258": 2.09, "Si81–B258": 2.07, "Si85–B258": 2.09}}]}}, "run_times": ["r²SCAN relaxation in our DFT code, 29 runs (257 to 258 atoms): 65 to 490 s each on 16 vCPUs (AMD EPYC).", "search of the defect's forms with the learned potential PET-MAD, 6 runs (257 to 258 atoms): 164 to 526 s each on 16 vCPUs (AMD EPYC, Intel Xeon).", "r²SCAN single point with a search for lower states in our DFT code, 4 runs (257 to 258 atoms): 109 to 141 s each on 16 vCPUs (AMD EPYC).", "r²SCAN rough single points on the proposed forms in our DFT code, 11 runs (257 to 258 atoms): 29 to 130 s each on 16 vCPUs (AMD EPYC, AMD EPYC 9755, Intel Xeon 6975P-C).", "r²SCAN relaxation in our DFT code, 33 runs (257 to 258 atoms): 11 to 21 s each on one H100.", "relaxations with a learned potential, and not DFT, 14 runs (257 to 258 atoms): 5 to 12 s each on one shared H100.", "r²SCAN single point with a search for lower states in our DFT code, 4 runs (257 to 258 atoms): 12 to 14 s each on one H100.", "HSE06 relaxation in our DFT code, 4 runs (257 to 258 atoms): 16 to 23 s each on one H200.", "HSE06 single point with a search for lower states in our DFT code, 4 runs (257 to 258 atoms): 32 to 42 s each on one H200.", "HSE06 relaxation in our DFT code, 5 runs (257 to 258 atoms): 15 to 24 s each on one H100.", "HSE06 single point with a search for lower states in our DFT code, 4 runs (257 to 258 atoms): 34 to 40 s each on one H100.", "HISS single point with a search for lower states in our DFT code, 4 runs (257 to 258 atoms): 48 to 52 s each on one H100.", "HISS single point with a search for lower states in our DFT code (257 atoms): 46 s on one H200.", "TASK single point with a search for lower states in our DFT code, 4 runs (257 to 258 atoms): 12 to 14 s each on one H100.", "TASK single point with a search for lower states in our DFT code (257 atoms): 122 s on 16 vCPUs (AMD EPYC).", "r²SCAN displacements of hydrogen in our DFT code (258 atoms): 291 s on 16 vCPUs (AMD EPYC 9755)."]}